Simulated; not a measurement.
{"formula": "NbW6Mo3", "space_group": "P2_1/m", "property": "relaxed structure and formation energy", "method": {"name": "r²SCAN", "program": "dft", "known_error": "On alloys and other crystals with few anions or none in our tests, it missed measured formation enthalpies by 0.05 eV per atom and volumes by 1.5% on average. Its competing phases and elements may have used any of our builds. Put on one zero, their energies agreed within 0.13 meV per atom in nine of ten, but about one magnetic run in fifty ended in another state."}, "notes": ["A learned potential took the relaxation's first steps, and DFT finished it. No distortion of lower symmetry was looked for, except any that an order of spins or orbitals brings, so the crystal may be unstable against one.", "The values with spin–orbit coupling rest on a further run, with no atom moved. All the others leave it out.", "The hull is built from a list of measured and predicted phases of these elements, in the same method. Most of those were relaxed by a learned potential and then loosely by DFT, which in a few left the potential's cell as it was.", "In our tests the cohesive energies of 22 transition metals missed by 0.4 eV per atom on average, and a compound carries its elements' errors in proportion.", "The states at the Fermi level are averaged over about 0.1 eV.", "A label such as W1 counts that element's sites, in the structure's order.", "The formation energy is relative to bcc Nb, bcc W and bcc Mo.", "Our list of phases has no other structure of this formula, so none was compared."], "values": {"formation_energy_eV_per_atom": -0.026, "energy_above_hull_meV_per_atom": 19, "cohesive_energy_eV_per_atom": 7.14, "band_gap_eV": 0.0, "states_at_fermi_level_per_eV_per_atom": 0.4, "unenhanced_sommerfeld_coefficient_mJ_per_K2_per_mol_of_atoms": 0.94, "density_g_per_cm3": 15.4, "volume_Å3_per_atom": 16.0, "magnetic_order": "none", "formation_energy_with_spin_orbit_eV_per_atom": -0.017, "band_gap_with_spin_orbit_eV": 0.0, "states_at_fermi_level_with_spin_orbit_per_eV_per_atom": 0.38, "dimensions_of_bonding": 3, "is_polar": false, "nearest_neighbours_Å": {"W–Mo": 2.71, "W–W": 2.71, "Nb–W": 2.76}, "neighbours": {"Nb": "10 W (8 at 2.76 to 2.80 and 2 at 3.18 Å), 2 Mo at 3.18 and 3.19 Å and 2 Nb at 3.19 Å", "W1 and W4": "4 Mo at 2.71 to 2.75 Å, 3 Nb at 2.77 to 2.80 Å and 7 W (1 at 2.77 and 6 at 3.14 to 3.24 Å)", "W2": "5 Mo (1 at 2.72, 3 at 2.74 and 1 at 2.78 Å), 8 W (2 at 2.75 and 6 at 3.14 to 3.19 Å) and 1 Nb at 2.76 Å", "W3": "7 Mo (1 at 2.73, 5 at 2.74 and 1 at 2.76 Å) and 7 W (1 at 2.74 and 6 at 3.14 to 3.16 Å)", "W5": "8 W at 2.71 to 2.77 Å, 4 Mo (3 at 3.17 and 1 at 3.18 Å) and 2 Nb at 3.18 Å", "W6": "9 W (3 at 2.71 to 2.75 and 6 at 3.15 to 3.19 Å), 4 Mo (2 at 2.74, 1 at 2.75 and 1 at 2.77 Å) and 1 Nb at 2.76 Å", "Mo1": "11 W (8 at 2.71 to 2.75 and 3 at 3.17 to 3.18 Å) and 3 Mo (1 at 3.16 and 2 at 3.17 Å)", "Mo2": "9 W (8 at 2.71 to 2.78 and 1 at 3.17 Å), 4 Mo (2 at 3.17 and 2 at 3.18 Å) and 1 Nb at 3.18 Å", "Mo3": "8 W at 2.72 to 2.77 Å, 5 Mo (1 at 3.16 and 4 at 3.17 Å) and 1 Nb at 3.19 Å"}, "lowest_mixture_of_other_formulas": [{"formula": "W", "share_of_atoms": 0.362}, {"formula": "Nb2W3Mo4", "space_group": "P-3m1", "share_of_atoms": 0.338, "formation_energy_eV_per_atom": -0.096, "structure_is_from": "Alexandria"}, {"formula": "NbW5Mo6", "space_group": "Immm", "share_of_atoms": 0.3, "formation_energy_eV_per_atom": -0.044, "structure_is_from": "Alexandria"}], "energy_above_that_mixture_meV_per_atom": 19}, "structure": {"cell": {"a": 7.778, "b": 4.487, "c": 9.532, "beta": 105.85}, "sites": [["Nb", "2e", 0.0504, 0.25, 0.3989], ["W", "2e", 0.1537, 0.25, 0.7039], ["W", "2e", 0.3515, 0.25, 0.2978], ["W", "2e", 0.5505, 0.25, 0.9012], ["W", "2e", 0.745, 0.25, 0.4995], ["W", "2e", 0.8494, 0.25, 0.8018], ["W", "2e", 0.9492, 0.25, 0.0975], ["Mo", "2e", 0.2507, 0.25, 0.9995], ["Mo", "2e", 0.4512, 0.25, 0.6007], ["Mo", "2e", 0.6482, 0.25, 0.1991]], "relaxed_in": "r²SCAN", "before_relaxation": {"source": "a calculated one from the Alexandria database", "space_group": "P2_1/m", "cell": {"a": 7.813, "b": 4.511, "c": 9.574, "beta": 105.95}, "sites": [["Nb", "2e", 0.0503, 0.25, 0.399], ["W", "2e", 0.1534, 0.25, 0.7037], ["W", "2e", 0.3512, 0.25, 0.298], ["W", "2e", 0.5506, 0.25, 0.9011], ["W", "2e", 0.7454, 0.25, 0.4995], ["W", "2e", 0.8495, 0.25, 0.8017], ["W", "2e", 0.9493, 0.25, 0.0977], ["Mo", "2e", 0.2508, 0.25, 0.9994], ["Mo", "2e", 0.4512, 0.25, 0.6007], ["Mo", "2e", 0.6481, 0.25, 0.1991]]}}, "notes_on_the_results": {"notes": ["The relaxed crystal is itself among the listed phases, one from Alexandria.", "No lower state came from starting with parallel or opposed spins."]}, "run_times": {"relaxation_and_ground_state": ["The learned potential PET-MAD, first guess at the structure, which DFT may not use (20 atoms): 10 s on 4 vCPUs (Intel Xeon).", "r²SCAN single point (20 atoms, 32 k-points, spin-polarised): 46 s on 4 vCPUs (Intel Xeon).", "r²SCAN single point, 11 runs (20 atoms): from 10 s (100 k-points, light settings) to 26 s (100 k-points, spin-polarised, light settings) on 16 vCPUs, summing to 3.4 min.", "r²SCAN relaxation, 2 runs (20 atoms, 5 steps): 19 s (120 k-points) and 35 s (280 k-points) on 16 vCPUs.", "r²SCAN single point with band energies (20 atoms, 144 k-points, bands at 213 k-points): 49 s on 16 vCPUs (AMD EPYC).", "r²SCAN single point with density of states (20 atoms, 72 k-points, 576-point k-mesh for the density of states): 23 s on 16 vCPUs (AMD EPYC).", "r²SCAN+SOC single point with density of states (20 atoms, 72 k-points, 576-point k-mesh for the density of states): 2.3 min on 16 vCPUs (AMD EPYC).", "Together these used 2.1 vCPU-hours."]}}